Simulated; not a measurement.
{"formula": "MnCr3(PO4)6", "space_group": "P1", "property": "magnetic ordering temperature, exchange couplings and magnons", "method": {"name": "r²SCAN+U (U = 1.7 eV on Mn and 1 eV on Cr) fit to collinear orders' energies, with a classical Monte Carlo", "program": "The DFT code and UppASD 6.0.2", "known_error": "On oxides and fluorides with a U it was mostly too low, and came within a quarter of the measured ordering temperature for 7 of 9 in our first test but only 1 of 11 in a second, where it gave 0.1 to 2 times the measured one, and it was far too high for a ferromagnetic iodide."}, "notes": ["The couplings are from the energies of collinear orders, with the relaxed crystal held. 24 runs were made, in cells of up to 68 atoms. The k-meshes have 24 to 48 points.", "The Curie–Weiss temperature is much rougher than an ordering temperature, and can have the wrong sign where couplings compete.", "A coupling's neighbours are the number of such pairs that an atom of its first site has, on average.", "With a U the couplings and magnons may still be too strong. Classical spins order too low, which can hide that in the temperature.", "An element's sites are numbered as they come in the structure.", "The remaining notes are on the crystal's structure and ground state.", "In our tests on oxides, the gap in r²SCAN with a U missed measured ones by 0.5 eV on average, and was about as often too wide as too narrow.", "r²SCAN+U can choose the wrong magnetic order, or give one to a crystal that really has none.", "With a U, an order of the d orbitals can distort a crystal far more than it really does."], "caution": "Some of these results are doubtful; see the notes after them.", "values": {"curie_temperature_K": 202, "mean_field_temperature_K": 308, "curie_weiss_temperature_K": 180, "model_keeps_the_order": true, "magnon_bandwidth_meV": 232, "spin_wave_stiffness_meV_Å2": 289, "exchange_stiffness_pJ_per_m": 2.0, "mean_spins_with_what_they_induce_μB": {"Mn": 2.6, "Cr1": 1.3, "Cr2": 1.4, "Cr3": 1.7}, "chief_couplings": [{"pair": "Cr2–Cr3", "distance_Å": 4.62, "neighbours": 1, "J_meV": 17.5}, {"pair": "Cr2–Cr3", "distance_Å": 5.34, "neighbours": 1, "J_meV": 8.6}, {"pair": "Cr2–Cr3", "distance_Å": 5.34, "neighbours": 1, "J_meV": 8.3}, {"pair": "Cr2–Cr3", "distance_Å": 5.34, "neighbours": 1, "J_meV": 6.9}, {"pair": "Mn–Cr3", "distance_Å": 4.82, "neighbours": 1, "J_meV": 6.0}, {"pair": "Cr1–Cr2", "distance_Å": 4.83, "neighbours": 1, "J_meV": 24.5}, {"pair": "Cr1–Cr2", "distance_Å": 4.85, "neighbours": 1, "J_meV": 23.3}, {"pair": "Cr1–Cr2", "distance_Å": 4.89, "neighbours": 1, "J_meV": 10.5}, {"pair": "Mn–Cr1", "distance_Å": 5.36, "neighbours": 1, "J_meV": 5.5}, {"pair": "Mn–Cr2", "distance_Å": 5.81, "neighbours": 1, "J_meV": 8.3}, {"pair": "Cr1–Cr3", "distance_Å": 5.81, "neighbours": 1, "J_meV": 13.2}]}, "structure": {"cell": {"a": 8.146, "b": 8.161, "c": 8.529, "alpha": 118.24, "beta": 90.29, "gamma": 119.82}, "sites": [["Mn", "1a", 0, 0, 0], ["Cr", "1a", 0.2133, 0.4328, 0.6466], ["Cr", "1a", 0.4924, 0.9855, 0.4815], ["Cr", "1a", 0.7077, 0.4198, 0.1285], ["P", "1a", 0.105, 0.4874, 0.306], ["P", "1a", 0.3211, 0.2076, 0.8128], ["P", "1a", 0.3801, 0.2056, 0.3112], ["P", "1a", 0.6044, 0.9268, 0.8165], ["P", "1a", 0.82, 0.9284, 0.3096], ["P", "1a", 0.8859, 0.4938, 0.8172], ["O", "1a", 0.0919, 0.5456, 0.7903], ["O", "1a", 0.1298, 0.3134, 0.1479], ["O", "1a", 0.1634, 0.5175, 0.4926], ["O", "1a", 0.1742, 0.0368, 0.8545], ["O", "1a", 0.1802, 0.0166, 0.1541], ["O", "1a", 0.245, 0.3375, 0.7961], ["O", "1a", 0.2507, 0.7111, 0.3258], ["O", "1a", 0.3452, 0.076, 0.625], ["O", "1a", 0.3487, 0.3335, 0.4964], ["O", "1a", 0.4584, 0.7028, 0.7982], ["O", "1a", 0.4613, 0.0825, 0.3359], ["O", "1a", 0.5283, 0.3888, 0.9639], ["O", "1a", 0.5308, 0.3776, 0.2732], ["O", "1a", 0.5421, 0.8995, 0.6291], ["O", "1a", 0.5789, 0.1007, 0.9711], ["O", "1a", 0.6123, 0.8701, 0.3248], ["O", "1a", 0.7291, 0.2756, 0.6353], ["O", "1a", 0.8147, 0.9829, 0.8449], ["O", "1a", 0.8318, 0.9621, 0.1467], ["O", "1a", 0.8346, 0.7364, 0.2773], ["O", "1a", 0.8682, 0.6812, 0.8431], ["O", "1a", 0.8827, 0.4647, 0.9804], ["O", "1a", 0.8918, 0.4261, 0.2678], ["O", "1a", 0.9768, 0.1424, 0.4951]], "relaxed_in": "r²SCAN+U (U = 1.7 eV on Mn and 1 eV on Cr)", "starting_structure": "a calculated one from the Materials Project"}, "ground_state": {"method": "r²SCAN+U", "program": "dft", "energy_above_hull_meV_per_atom": 73, "magnetic_order": "ferromagnetic"}, "notes_on_the_results": {"notes": ["They are fitted to E = −Σ J e·e over pairs of unit vectors, so a positive J favours parallel spins. There are 16 couplings, out to 5.8 Å, which take in those of longer bonds. Of the couplings, 5 are too small to tell from none, and taken as none. The fit misses the energies by 2.1 meV per spin, where those energies span 56 meV per spin. So large a misfit could hide weak couplings that matter, so the results are rough.", "All of one atom's couplings add up to: Mn +19.9, Cr1 +77.0, Cr2 +108, Cr3 +60.6 meV.", "In the model this order is stable against every small turn, so no spiral, canting or other order lies lower.", "The magnons are from linear spin-wave theory without anisotropy. Their stiffness is the geometric mean of three principal values that run from 160 to 450 meV Å².", "With the same couplings, quantum spins that all had one S would have mean-field and Curie–Weiss temperatures (S + 1)/S times as large as these classical ones. But the model's moments differ in size, and if the real spins do too, no such factor holds.", "The remaining notes are on the crystal's structure and ground state.", "The crystal's relaxation began in space group R3 with 34 atoms in the primitive cell, and didn't keep that symmetry."]}, "run_times": {"this_property": ["r²SCAN+U single point, 24 runs (spin-polarised): from 48 s (34 atoms, 48 k-points) to 3.3 min (68 atoms, 24 k-points) on 16 vCPUs, summing to 38 min.", "UppASD, classical Heisenberg Monte Carlo temperature scan with the model's ground state and spin waves (4 spins and 11 couplings per cell, supercells of some thousands of spins): 16 s on 16 vCPUs (Intel Xeon).", "Together these used 10 vCPU-hours."]}}